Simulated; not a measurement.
{"subject": "a clean grain boundary", "material": "Rh (fcc)", "boundary": "Σ43 (335)[1-10] symmetric tilt boundary", "method": "Plane-wave PAW DFT in our DFT code, at 0 K, without vibrations or spin–orbit coupling. The cell is a periodic bicrystal of 40 atoms, with two equivalent boundaries about 12 Å apart. r²SCAN relaxed its atoms (to 0.01 eV/Å, from a shaken start in place of the program's test for saddles) and its third vector, with the other two held at r²SCAN's bulk lattice. The boundary's energy is the bicrystal's excess over the perfect crystal, on the same k-points in the plane. The work of separation is the energy to part one boundary into two faces in the same repeat, so it has no plastic work and no larger reconstruction. The faces are as the cut leaves them, and may keep part of the boundary. r²SCAN relaxed the faces on a coarser mesh, and their energy is on the bicrystal's. The values in PBEsol and RPBE are single points on r²SCAN's structures, scaled evenly to each method's own bulk volume. The bicrystal's mesh has 144 k-points, a Gaussian smearing of 0.15 eV is extrapolated to none, and the smooth cutoff's middle is 450 eV in r²SCAN, 450 eV in PBEsol and 450 eV in RPBE. The search for lower electronic states was on for these energies.", "search": "Potentials only proposed the structures. 10,895 trials, many with annealing, varied the grains' slide and the boundary's number of atoms, in repeats of up to 3 coincidence cells. Most ran on the learned potential NEP89, and the learned potential PET-MAD ranked the best. The first two searches, which were independent, ended on the same energy. r²SCAN relaxed 3 candidates, and this is the lowest that ended soundly, or the simplest within 0.003 J/m² plus 0.7% of it. The cut is the weakest that the potential found among 27 flat and wavy ones, with the two weakest compared in r²SCAN.", "lab_check": "This sort missed its lab check, of clean boundaries in metals. The median of three of our higher-energy boundaries stood for a polycrystal. The energies were measured hot, and ours are at 0 K. Works of separation are unchecked.", "our_tests": "These are of samples from all our crystals. Of 62 boundaries searched again, about three times as long and from other seeds, 4 fell by 3 to 5% in energy and no other by over 1%. In 30, grains 1.7 times as thick changed the energy by 1.3% on average (at most 6.5%), and the excess volume by 0.03 Å (10% of its mean). Relaxing 13 again, with no symmetry and the program's own tolerances and test for saddles, left 12 within 0.5%, while one grain of the other transformed. On six, VASP's r²SCAN was within 3% of our DFT code's in the work of separation, and in the energy within 4%, or 0.003 J/m² for a twin of 0.02.", "doubts": ["Some of these results are doubtful; see the notes after them."], "geometry": {"relation": "The upper grain is the lower one turned by 180° about the boundary's normal.", "disorientation_deg": 60.8, "lower_grain's_directions": {"x": "[1-10]", "y": "[55-6]"}, "r²SCAN_lattice_constants_A": [3.801, 3.801, 3.801], "in_series": ["symmetric tilt about [1-10], at 80.6° (the tilt angle, which is 0° on (001))"]}, "boundary_energy_J_m2": {"r²SCAN": 1.221, "PBEsol": 1.332, "RPBE": 1.09}, "work_of_separation_J_m2": {"r²SCAN": 3.88, "PBEsol": 4.2, "RPBE": 3.04}, "agreement": "The methods agree on the sign of the boundary's energy, and span 20% of r²SCAN's value. The methods agree on the sign of the work of separation, and span 30% of r²SCAN's value.", "r²SCAN_form": {"about": "A bond joins atoms within 3.24 Å. An atom is disturbed if its nearest shells, of twelve or more atoms, lie, as a root mean square, over a tenth of the shortest bond from their places in either grain. A hole's radius is the distance from its middle to the nearest nucleus. Counts are for one boundary.", "excess_volume_A3_per_A2": 0.2, "repeat_in_coincidence_cells": 1, "repeat's_area_A2": 23.7, "the_boundary's_plane_is": "no mirror or glide plane", "disturbed_atoms_per_nm2": 38.0, "net_bonds_missing_per_nm2": 16.9, "bonds_cut_in_separation_per_nm2": 38.0, "shortest_distances_A": {"bicrystal": {"Rh–Rh": 2.55}, "bulk": {"Rh–Rh": 2.69}}, "roomiest_hole's_radius_A": {"bicrystal": 2.1, "bulk": 1.9}}, "r²SCAN_sites": {"about": "The 10 most disturbed of the boundary's unlike sites, and then the bulk's.", "columns": ["element", "height_over_the_boundary_A", "in_each_repeat", "bonds", "shortest_bond_A", "mean_bond_A", "voronoi_volume_A3", "bader_charge_e"], "rows": [["Rh", 0.54, 1, 11, 2.55, 2.67, 13.7, 0.0], ["Rh", -0.57, 1, 10, 2.6, 2.66, 14.7, 0.01], ["Rh", 1.35, 1, 11, 2.6, 2.65, 13.7, -0.03], ["Rh", -1.78, 1, 12, 2.57, 2.69, 13.8, -0.02], ["Rh", 0.33, 1, 11, 2.63, 2.73, 15.0, 0.01], ["Rh", -1.28, 1, 11, 2.57, 2.65, 13.9, 0.01], ["Rh", 1.9, 1, 11, 2.66, 2.7, 14.7, 0.0], ["Rh", -2.21, 1, 11, 2.63, 2.69, 14.6, 0.01], ["Rh", 2.7, 1, 11, 2.55, 2.64, 13.4, -0.03], ["Rh", 2.91, 1, 13, 2.62, 2.79, 14.6, 0.0], ["Rh", "bulk", null, 12, 2.69, 2.69, 13.7, 0.0]]}, "r²SCAN_other_forms": [{"repeat_in_coincidence_cells": 1, "boundary_energy_J_m2": 1.243, "excess_volume_A3_per_A2": 0.22}, {"repeat_in_coincidence_cells": 1, "boundary_energy_J_m2": 1.449, "excess_volume_A3_per_A2": 0.32}], "r²SCAN_structure": {"about": "The relaxed bicrystal, in Cartesian Å. One boundary lies at z = 11.79, and the other at about 0.", "cell": [[2.687, 0.0, 0.0], [-1.344, 8.811, 0.0], [0.0, 0.0, 23.575]], "atoms": ["Rh 0.67 8.44 0.33", "Rh 0.67 1.89 0.54", "Rh -0.67 6.42 1.35", "Rh 0.67 4.17 1.90", "Rh 2.02 2.00 2.70", "Rh -0.67 8.52 2.91", "Rh 0.67 6.30 3.64", "Rh 2.02 4.07 4.27", "Rh 0.67 1.79 4.95", "Rh 0.67 8.36 5.34", "Rh -0.67 6.12 5.95", "Rh 0.67 3.86 6.58", "Rh 2.02 1.60 7.24", "Rh -0.67 8.18 7.69", "Rh 0.67 5.93 8.25", "Rh 2.02 3.65 8.91", "Rh 0.67 1.44 9.58", "Rh 0.67 8.03 10.01", "Rh -0.67 5.69 10.51", "Rh 0.67 3.53 11.22", "Rh 0.67 0.37 12.12", "Rh 0.67 6.92 12.32", "Rh 2.02 2.40 13.14", "Rh 0.67 4.64 13.69", "Rh -0.67 6.81 14.49", "Rh 2.02 0.29 14.70", "Rh 0.67 2.51 15.43", "Rh -0.67 4.75 16.06", "Rh 0.67 7.02 16.74", "Rh 0.67 0.45 17.13", "Rh 2.02 2.69 17.74", "Rh 0.67 4.95 18.37", "Rh -0.67 7.21 19.02", "Rh 2.02 0.64 19.47", "Rh 0.67 2.88 20.03", "Rh -0.67 5.16 20.70", "Rh 0.67 7.37 21.37", "Rh 0.67 0.78 21.80", "Rh 2.02 3.12 22.30", "Rh 0.67 5.28 23.00"]}, "notes_on_the_results": {"doubts": ["Few or none of the search's random starts led straight to this form, so a lower one may well exist.", "The grains are distorted even in their middles (an atom's neighbours lie up to 0.13 Å from their places), so the two boundaries interact. ", "Its other forms may differ from it only in their grains' thickness.", "In r²SCAN the cleaved cell is spin-polarised."]}, "run_times": ["search for the boundary's low forms, on the learned potential NEP89 (in LAMMPS) and the learned potential PET-MAD, 4 runs: 733 to 1,140 s each on 16 vCPUs (AMD EPYC, Intel Xeon).", "r²SCAN relaxation of the bulk, in our DFT code (1 atoms): 15 s on 16 vCPUs (AMD EPYC).", "r²SCAN relaxation of one form of the boundary, with single points of it and of the perfect crystal, in our DFT code, 3 runs (40 to 42 atoms): 105 to 111 s each on 16 vCPUs (AMD EPYC).", "r²SCAN single points of the bicrystal and the perfect crystal, in our DFT code, 3 runs (40 to 42 atoms): 447 to 508 s each on 16 vCPUs (AMD EPYC).", "search for the weakest cut, on the learned potential PET-MAD (40 atoms): 52 s on 16 vCPUs (AMD EPYC).", "r²SCAN relaxation and single point of the cleaved cell, in our DFT code, 2 runs (40 atoms): 1,315 to 1,337 s each on 16 vCPUs (AMD EPYC).", "PBEsol relaxation of the bulk, in our DFT code (1 atoms): 12 s on 16 vCPUs (AMD EPYC).", "PBEsol single points of the bicrystal and the perfect crystal, in our DFT code (20 atoms): 322 s on 16 vCPUs (AMD EPYC).", "PBEsol single point of the cleaved cell, in our DFT code (40 atoms): 207 s on 16 vCPUs (AMD EPYC).", "RPBE relaxation of the bulk, in our DFT code (1 atoms): 13 s on 16 vCPUs (AMD EPYC).", "RPBE single points of the bicrystal and the perfect crystal, in our DFT code (40 atoms): 256 s on 16 vCPUs (AMD EPYC).", "RPBE single point of the cleaved cell, in our DFT code (40 atoms): 202 s on 16 vCPUs (AMD EPYC)."]}